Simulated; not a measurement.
{"formula": "BaAuAl3", "space_group": "I4mm", "property": "Bader charges", "method": {"name": "r²SCAN, with Bader's analysis of the density", "program": "our DFT code", "known_error": "In our tests on over 100 crystals, our DFT code's and VASP's mean charges of an element differed by 0.01 e in the median, and by about 0.3 e at most, in perchlorates, where our DFT code's match a calculation with all the electrons."}, "notes": ["Sites are numbered by element in the order of the structure's list, and are given only where an element's atoms differ by 0.05 e or more.", "A Bader charge is not an oxidation state: in a salt it's usually smaller, and in an alloy it also counts how the atoms share the space.", "Our own script averages the atoms' charges, and gives any maximum of the density on a bond between two like atoms of a non-metal or metalloid to those atoms.", "Electrons between the atoms, as in an electride, count as an atom's unless the density has a maximum there.", "The values leave out spin–orbit coupling."], "values": {"mean_charges_e": {"Ba": 1.2, "Au": -2.48, "Al": 0.43}, "charges_of_unlike_sites_e": {"Al1": -0.13, "Al2": 0.71}, "mean_basin_volumes_Å3": {"Ba": 25.7, "Au": 35.6, "Al": 17.9}}, "structure": {"cell": {"a": 4.497, "c": 11.357}, "sites": [["Ba", "2a", 0, 0, 0], ["Au", "2a", 0, 0, 0.3706], ["Al", "2a", 0, 0, 0.6089], ["Al", "4b", 0, 0.5, 0.2494]], "relaxed_in": "r²SCAN", "starting_structure": "a calculated one from the Open Quantum Materials Database"}, "ground_state": {"method": "r²SCAN", "program": "our DFT code", "energy_above_hull_meV_per_atom": 0, "magnetic_order": "none"}, "run_times": {"this_property": ["Our DFT code, r²SCAN single point with Bader charges (5 atoms, 864 k-points): 14 s on 4 vCPUs (AMD EPYC)."]}}